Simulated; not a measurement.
{"formula": "Ag2Cl2F", "space_group": "Cc", "property": "Bader charges", "method": {"name": "r²SCAN, with Bader's analysis of the density", "program": "our DFT code", "known_error": "In our tests on over 100 crystals, our DFT code's and VASP's mean charges of an element differed by 0.01 e in the median, and by about 0.3 e at most, in perchlorates, where our DFT code's match a calculation with all the electrons."}, "notes": ["Sites are numbered by element in the order of the structure's list, and are given only where an element's atoms differ by 0.05 e or more.", "A Bader charge is not an oxidation state: in a salt it's usually smaller, and in an alloy it also counts how the atoms share the space.", "Our own script averages the atoms' charges, and gives any maximum of the density on a bond between two like atoms of a non-metal or metalloid to those atoms.", "Electrons between the atoms, as in an electride, count as an atom's unless the density has a maximum there.", "The remaining notes are on the crystal's structure and ground state.", "Without a U, r²SCAN can turn an insulating oxide or halide with moments into a metal.", "r²SCAN can give a metal moments that are too large, or that the real one lacks, and can choose the wrong order."], "structure": {"cell": {"a": 10.898, "b": 6.343, "c": 6.901, "beta": 122.31}, "sites": [["Ag", "4a", 0, 0.2, 0], ["Ag", "4a", 0.2011, 0.2653, 0.577], ["Cl", "4a", 0.1064, 0.4129, 0.8108], ["Cl", "4a", 0.266, 0.0806, 0.3033], ["F", "4a", 0.4486, 0.4066, 0.7531]], "relaxed_in": "r²SCAN", "starting_structure": "a calculated one from the Alexandria database"}, "values": {"mean_charges_e": {"Ag": 0.84, "Cl": -0.47, "F": -0.73}, "charges_of_unlike_sites_e": {"Ag1": 0.87, "Ag2": 0.81}, "mean_basin_volumes_Å3": {"Ag": 17.7, "Cl": 25.0, "F": 15.1}}, "ground_state": {"method": "r²SCAN", "program": "our DFT code", "energy_above_hull_meV_per_atom": 36, "magnetic_order": "ferromagnetic"}, "run_times": {"this_property": ["Our DFT code, r²SCAN single point with Bader charges (10 atoms, 8×8×8 k-mesh, spin-polarised): 3.2 min on 16 vCPUs (Intel Xeon)."]}}